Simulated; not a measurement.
{"formula": "La2IrPd3Sn4", "space_group": "P-4m2", "property": "plasma frequency and Fermi velocity", "method": {"name": "r²SCAN", "program": "The DFT code and BoltzTraP2 26.3.1", "known_error": "In our tests on 28 metals, its plasma frequencies missed the measured ones by 13% in the median and were mostly too high, most of all in the magnets Fe and FeSn, at 1.7 and 2.6 times the measured."}, "notes": ["BoltzTraP2 interpolated the bands from 1470 irreducible k-points. The sums over the Fermi surface are at 300 K, without spin–orbit coupling. The plasma frequency is Drude's, unscreened. All electrons are taken to have one mean free path λ, which isn't calculated. Correlations that make electrons heavier are left out."], "structure": {"cell": {"a": 4.579, "c": 10.744}, "sites": [["La", "2g", 0, 0.5, 0.2428], ["Ir", "1a", 0, 0, 0], ["Pd", "1b", 0.5, 0.5, 0], ["Pd", "2g", 0, 0.5, 0.6314], ["Sn", "1c", 0.5, 0.5, 0.5], ["Sn", "1d", 0, 0, 0.5], ["Sn", "2g", 0, 0.5, 0.8747]], "relaxed_in": "r²SCAN", "starting_structure": "a calculated one from the Alexandria database"}, "values": {"plasma_frequency_eV": 4.03, "rms_fermi_velocity_1e5_m_per_s": 5.04, "resistivity_times_mean_free_path_1e-16_ohm_m2": 15.9, "lowest_plasma_frequency_eV": 2.8, "highest_plasma_frequency_eV": 4.53, "resistivity_times_mean_free_path_along_best_axis_1e-16_ohm_m2": 12.6, "resistivity_times_mean_free_path_along_worst_axis_1e-16_ohm_m2": 33.6}, "ground_state": {"method": "r²SCAN", "program": "dft", "energy_above_hull_meV_per_atom": 29, "magnetic_order": "none"}, "notes_on_the_results": {"notes": ["The plasma frequency is 4.53 eV in the ab plane and 2.80 along c, with a root mean square of 4.03. On their own k-mesh, these sums have 0.55 states per eV and atom at the Fermi level.", "The resistivity times λ is 12.6 × 10⁻¹⁶ Ω m² in the ab plane and 33.6 along c, with a harmonic mean of 15.9."]}, "run_times": {"this_property": ["r²SCAN single point with band energies (10 atoms, 196 k-points, bands at 40 k-points): 29 s on 4 vCPUs (AMD EPYC).", "r²SCAN single point with band energies, 9 runs (10 atoms, 196 k-points): from 17 s (bands at 105 k-points) to 45 s (bands at 735 k-points) on 16 vCPUs (AMD EPYC), summing to 5.0 min.", "BoltzTraP2, band interpolation and Boltzmann transport, 5 runs (10 atoms, 7 bands): from 3 s (40 irreducible k-points) to 18 s (1,470 irreducible k-points) on 4 vCPUs (AMD EPYC), summing to 36 s.", "Together these used 84 vCPU-minutes."]}}